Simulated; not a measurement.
{"series": "Knocking H, kicked with any ligands of its own, off bare Si(100), with buckled dimers (p(2×2)), along the normal, after a modification (added HBr)", "what_changes": "the coverage, and with it the site", "about": "These values are gathered from the members' own records, and the series may have further members that aren't given here. A pair of members is compared in the methods that have both. The methods disagree on it if two put it in opposite orders, each by more than any stated margin, and it's otherwise too close to tell if one is within that margin. Signs are counted likewise. A percentage is null where the mean size is within the margin. Agreement between methods doesn't show that they're right.", "quantities": [{"quantity": "the least kick that takes it off, in eV", "methods_and_checks": ["Molecular dynamics in r²SCAN in VASP, on few k-points, with each threshold found to within 3%. Where surfaces are compared, each has one site, chosen for its few bonds to the host, and beside a foreign atom if any is. It needn't be the easiest site. A group's atoms all get the same velocity, and the threshold for a recoil of just one of them could be quite different. A sample was searched again in other functionals. Three thresholds in r²SCAN were checked against electron-beam damage. A threshold's largest part is the energy to free an atom, which was checked by 24 elements' cohesive energies, without zero-point or spin–orbit terms. In r²SCAN those are a mean of 0.36 eV (6%) off, and the differences between elements 0.51 eV (25%), of which 94% have the right sign. The three thresholds meet the marks that were set beforehand, but those differences miss theirs, of 20%, so a comparison between elemental solids is rough."], "members": [{"member": "1 in the cell, or 0.8 per nm²: H from atom 72, with 1 bond to Si", "r²SCAN": 3.59}, {"member": "2 in the cell, or 1.7 per nm²: H from atom 72, with 1 bond to Si", "r²SCAN": 3.6}, {"member": "4 in the cell, or 3.4 per nm²: H from atom 72, with 1 bond to Si", "r²SCAN": 3.62}, {"member": "6 in the cell, or 5.1 per nm²: H from atom 78, with 1 bond to Si", "r²SCAN": 3.83}, {"member": "8 in the cell, or 6.8 per nm²: H from atom 56, with 1 bond to Si", "r²SCAN": 3.95}]}, {"quantity": "the frozen removal energy, in eV", "methods_and_checks": ["In VASP, on few k-points. The energy to take the kicked atoms far away with every atom frozen, theirs and the slab's, as single points on the r²SCAN structure. The slab and the free atoms are each neutral, and each the lowest that a few starting spins led to. The other methods start from r²SCAN's electronic states, and only rVV10 has long-range dispersion. Nothing relaxes, so it's more than a desorption energy. It can't be measured."], "members": [{"member": "1 in the cell, or 0.8 per nm²: H from atom 72, with 1 bond to Si", "r²SCAN": 3.48, "r²SCAN+rVV10": 3.5, "PBEsol": 3.47, "RPBE": 3.32, "HSE06": 3.48}, {"member": "2 in the cell, or 1.7 per nm²: H from atom 72, with 1 bond to Si", "r²SCAN": 3.5, "r²SCAN+rVV10": 3.51, "PBEsol": 3.49, "RPBE": 3.34, "HSE06": 3.49}, {"member": "4 in the cell, or 3.4 per nm²: H from atom 72, with 1 bond to Si", "r²SCAN": 3.52, "r²SCAN+rVV10": 3.53, "PBEsol": 3.52, "RPBE": 3.35, "HSE06": 3.5}, {"member": "6 in the cell, or 5.1 per nm²: H from atom 78, with 1 bond to Si", "r²SCAN": 3.58, "r²SCAN+rVV10": 3.6, "PBEsol": 3.61, "RPBE": 3.41, "HSE06": 3.57}, {"member": "8 in the cell, or 6.8 per nm²: H from atom 56, with 1 bond to Si", "r²SCAN": 3.63, "r²SCAN+rVV10": 3.65, "PBEsol": 3.63, "RPBE": 3.41, "HSE06": 3.61}], "agreement": {"margin": 0.1, "all methods": {"on_each_member's_sign": {"agree": 5, "disagree": 0}, "on_each_pair's_order": {"agree": 0, "disagree": 0, "too_close_to_tell": 10}}, "r²SCAN+rVV10 against r²SCAN": {"on_each_member's_sign": {"agree": 5, "disagree": 0}, "on_each_pair's_order": {"agree": 3, "disagree": 0, "too_close_to_tell": 7}, "mean_difference": 0.016, "mean_absolute_difference_as_percent_of_the_mean_size": 0.5, "mean_absolute_difference_in_changes_between_members_as_percent_of_their_mean_size": null}, "PBEsol against r²SCAN": {"on_each_member's_sign": {"agree": 5, "disagree": 0}, "on_each_pair's_order": {"agree": 3, "disagree": 0, "too_close_to_tell": 7}, "mean_difference": 0.002, "mean_absolute_difference_as_percent_of_the_mean_size": 0.3, "mean_absolute_difference_in_changes_between_members_as_percent_of_their_mean_size": null}, "RPBE against r²SCAN": {"on_each_member's_sign": {"agree": 5, "disagree": 0}, "on_each_pair's_order": {"agree": 0, "disagree": 0, "too_close_to_tell": 10}, "mean_difference": -0.176, "mean_absolute_difference_as_percent_of_the_mean_size": 5.0, "mean_absolute_difference_in_changes_between_members_as_percent_of_their_mean_size": null}, "HSE06 against r²SCAN": {"on_each_member's_sign": {"agree": 5, "disagree": 0}, "on_each_pair's_order": {"agree": 3, "disagree": 0, "too_close_to_tell": 7}, "mean_difference": -0.012, "mean_absolute_difference_as_percent_of_the_mean_size": 0.3, "mean_absolute_difference_in_changes_between_members_as_percent_of_their_mean_size": null}}}]}